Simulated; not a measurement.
{"formula": "PdZrF6", "space_group": "P-31c", "property": "effective masses", "method": {"name": "r²SCAN without spin–orbit coupling or phonons, as the bare bands' conductivity masses, averaged over each edge's carriers at 300 K", "program": "The DFT code and BoltzTraP2 26.3.1"}, "notes": ["A carrier's mass is the harmonic mean over directions.", "The distance to the next band is the least at one k-point, among the states within 0.1 eV of the edge.", "The masses are averaged over magnetic domains.", "The moments are held in their order, which a real crystal may have lost at 300 K. Another order, even of nearly the same energy, can halve or double a heavy mass.", "Values are capped at 50 mₑ. A heavier mass is only rough, and the interpolation's noise can make it far too light.", "The remaining notes are on the crystal's structure and ground state.", "r²SCAN can choose the wrong magnetic order, or give one to a crystal that really has none."], "caution": "Some of these results are doubtful; see the notes after them.", "values": {"electron_mass_mₑ": 45, "electron_masses_by_direction_mₑ": {"in the ab plane": "over 50", "along c": 32}, "electron_density_of_states_mass_mₑ": 33, "effective_density_of_conduction_states_at_300_K_per_cm3": 4.7e+21, "distance_to_the_next_conduction_band_of_its_spin_eV": 0.0, "hole_mass_mₑ": 17, "hole_masses_by_direction_mₑ": {"in the ab plane": 26, "along c": 10}, "hole_density_of_states_mass_mₑ": 16, "effective_density_of_valence_states_at_300_K_per_cm3": 1.6e+21, "distance_to_the_next_valence_band_of_its_spin_eV": 0.0}, "structure": {"cell": {"a": 5.169, "c": 10.053}, "sites": [["Pd", "2c", "1/3", "2/3", 0.25], ["Zr", "2b", 0, 0, 0], ["F", "12i", 0.0135, 0.3226, 0.1181]], "relaxed_in": "r²SCAN", "starting_structure": "a calculated one from the Alexandria database"}, "ground_state": {"method": "r²SCAN", "program": "dft", "energy_above_hull_meV_per_atom": 47, "magnetic_order": "antiferromagnetic"}, "notes_on_the_results": {"notes": ["Electrons: 56 mₑ in the ab plane and 31.9 along c, with a harmonic mean of 44.9. Their density-of-states mass, with all bands and valleys, is 32.6 mₑ. At the edge's own wavevector, the next band of its spin lies 0.05 eV higher. Among the states within 0.1 eV of the edge, that vertical distance falls to zero.", "The gap of these bands, 2.55 eV, is well under HSE06's, 4.36, so their edges may be other states than the real ones, or have other shapes.", "The magnetic cell is twice as large as the crystal's primitive cell. That folds the bands, so the next band can be the same one, brought from another wavevector.", "The remaining notes are on the crystal's structure and ground state.", "Another structure of this formula, one from the Materials Project in space group R-3, lies 7 meV per atom below the crystal.", "Without a U, the gap in r²SCAN of a compound with moments on an open d shell can be several times too narrow."], "on_the_method": {"known_error": "We have no test on magnets or on bands as narrow as its electrons' and holes', whose masses depend strongly on the functional, and whose real carriers often hop as small polarons."}}, "run_times": {"this_property": ["r²SCAN single point with band energies, 8 runs (32 atoms, 128 k-points, spin-polarised): from 39 s (bands at 2 k-points) to 2.1 min (bands at 160 k-points) on 16 vCPUs (AMD EPYC), summing to 11 min.", "BoltzTraP2, band interpolation and Boltzmann transport (32 atoms, 28 bands, 249 irreducible k-points): 9 s on 4 vCPUs (AMD EPYC).", "Together these used 3.0 vCPU-hours."]}}